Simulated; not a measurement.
{"formula": "Sc2WO6", "space_group": "P4_2/mnm", "property": "Bader charges", "method": {"name": "r²SCAN, with Bader's analysis of the density", "program": "our DFT code", "known_error": "In our tests on over 100 crystals, our DFT code's and VASP's mean charges of an element differed by 0.01 e in the median, and by about 0.3 e at most, in perchlorates, where our DFT code's match a calculation with all the electrons."}, "notes": ["A Bader charge is not an oxidation state: in a salt it's usually smaller, and in an alloy it also counts how the atoms share the space.", "Our own script averages the atoms' charges, and gives any maximum of the density on a bond between two like atoms of a non-metal or metalloid to those atoms.", "The values leave out spin–orbit coupling.", "The remaining notes are on the crystal's structure and ground state.", "The gap in r²SCAN is typically 20 to 30% too narrow, by our tests.", "With spin–orbit coupling a gap in r²SCAN is usually too narrow, so it needn't be nearer the real one than the gap without."], "structure": {"cell": {"a": 4.754, "c": 9.333}, "sites": [["Sc", "4e", 0, 0, 0.3336], ["W", "2a", 0, 0, 0], ["O", "4f", 0.2875, 0.2875, 0], ["O", "8j", 0.3101, 0.3101, 0.347]], "relaxed_in": "r²SCAN", "starting_structure": "a calculated one from the Alexandria database"}, "values": {"mean_charges_e": {"Sc": 2.15, "W": 3.2, "O": -1.25}, "mean_basin_volumes_Å3": {"Sc": 8.4, "W": 8.6, "O": 13.4}}, "ground_state": {"method": "r²SCAN", "program": "our DFT code", "energy_above_hull_meV_per_atom": 9, "magnetic_order": "none"}, "notes_on_the_results": {"notes": ["The remaining notes are on the crystal's structure and ground state.", "The crystal lies 9 meV per atom above another structure of this formula, one built by analogy with a form of Sc₂TeO₆, in space group P321."]}, "run_times": {"this_property": ["Our DFT code, r²SCAN single point with Bader charges (18 atoms, 192 k-points): 20 s on 4 vCPUs (Intel Xeon)."]}}